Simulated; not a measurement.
{"material": "amorphous Hf₅₇Al₄₃ oxynitride with 23% N", "family": "amorphous high-κ oxides", "design": {"base": "Hf", "second": "Al", "second_percent": 43, "third": null, "third_percent": 0, "fourth": null, "fourth_percent": 0, "nitrogen": 23}, "nominal_atomic_percent": {"Al": 16.53, "Hf": 21.92, "N": 14.16, "O": 47.39}, "method": "One cell of this glass, which learned potentials quenched from the melt and DFT then relaxed. One cell's values scatter about the glass's. Springs kept the hot anions from pairing. So fast a quench leaves more disorder than a real glass has, and the composition may really crystallise or unmix. VASP then calculated the cells in r²SCAN+rVV10 at one k-point, without spin. A cell counts as relaxed if no force is over 0.15 eV/Å. A learned potential proposes how the ions follow a strain or a field, and directions in which it slides are pinned. That can leave one cell's modulus a fifth too high. The moduli are Voigt's averages, an upper bound. Neighbours are counted within 1.32 times the cation's usual distance to its three nearest anions, and their means are over the cations. The mean bond length averages each kind of bond's median. The formation energy is from the elements' crystals and molecules, whose runs had their own cutoff and k-meshes, with no correction. The electrons' responses are plain r²SCAN's. The spectrum is of independent electrons on a finer mesh, with the empty bands raised by HSE06's shift. Tauc's line is fitted where α is 30,000 to 200,000 per cm, and no gap is given where it ends well below the cells' lowest transitions. The index is at 633 nm, from ε∞ in a finite field, with that spectrum's dispersion.", "check_against_measurements": {"summary": "Against measurements on dense films and bulk glasses of oxides and oxynitrides, this method's mean error, and its root-mean-square error in a change, were: density 1% low and 5% (45 cases); Young's modulus 18% low and 21% (29 cases); index 1% high and 3% (34 cases); dielectric constant κ 3% low and 37% (76 cases); Tauc gap 13% low and 23% (31 cases, and 1 with no value). Over amorphous materials of all sorts, they were 1% high and 2% for 50 bond lengths, and 1% high and 13% for 53 coordination numbers. No formation energy or thermal conductivity was compared.", "properties": {"density": {"bar": "met", "least_change_taken_as_resolved": "12%"}, "Young's modulus": {"bar": "missed, with an error in a change of 21% (23% among films), against a bar of 11% and 64% for predicting no change", "least_change_taken_as_resolved": "26%"}, "refractive index": {"bar": "missed, with an error in a change of 4.1% among films, against a bar of 3.5% and 19% for predicting no change", "least_change_taken_as_resolved": "7%"}, "dielectric constant κ": {"bar": "missed, with an error in a change of 37% (45% among films), against a bar of 15% and 90% for predicting no change", "least_change_taken_as_resolved": "57%"}, "Tauc gap": {"bar": "missed, with an error in a change of 23%, against a bar of 9% and 39% for predicting no change", "least_change_taken_as_resolved": "26%"}, "mean bond length": {"bar": "missed, with an error in a change of 2.7% among films, against a bar of 2% and 22% for predicting no change", "least_change_taken_as_resolved": "4%"}, "mean coordination number": {"bar": "missed, with an error in a change of 13% (15% among films), against a bar of 10% and 69% for predicting no change", "least_change_taken_as_resolved": "17%"}}}, "atoms_in_the_cell": {"Al": 16, "Hf": 21, "N": 14, "O": 45}, "density_g_per_cm3": 7.057, "youngs_modulus_gpa": 143.275, "mean_coordination": 5.162, "mean_bond_length_angstrom": 2.005, "formation_energy_ev_per_atom": -2.959, "static_dielectric_constant": 14.405, "refractive_index": 2.054, "tauc_gap_ev": 3.967, "bulk_modulus_gpa": 113.85, "shear_modulus_gpa": 55.522, "electronic_dielectric_constant": 4.064, "hse06_gap_between_levels_at_gamma_ev": 3.645, "failures": [], "structure_from_the_learned_potential": {"cubic_cell_side_angstrom": 10.623, "positions_angstrom": {"Al": [[3.546, 1.31, 0.879], [9.867, 5.579, 2.301], [1.969, 3.885, 2.169], [7.108, 5.136, 3.732], [8.47, 9.323, 9.99], [8.096, 7.897, 4.973], [8.37, 3.987, 6.113], [10.244, 6.128, 7.131], [2.333, 10.368, 3.464], [2.255, 3.197, 7.886], [9.508, 6.709, 10.23], [6.14, 3.103, 1.339], [3.455, 0.958, 8.434], [2.721, 2.579, 4.749], [3.356, 4.469, 10.456], [3.038, 8.886, 7.082]], "Hf": [[5.374, 3.1, 6.477], [3.422, 9.248, 0.399], [8.01, 3.742, 8.813], [4.628, 8.107, 4.202], [5.771, 6.489, 6.73], [9.892, 10.094, 2.576], [0.626, 7.783, 4.819], [4.767, 5.703, 2.057], [0.129, 4.046, 10.362], [2.867, 5.522, 5.325], [5.585, 9.823, 8.907], [0.529, 0.863, 9.831], [9.462, 2.656, 2.929], [7.486, 8.083, 2.038], [8.351, 1.134, 5.679], [5.22, 0.523, 3.518], [1.84, 6.797, 9.438], [10.308, 8.975, 7.436], [5.93, 6.665, 9.873], [8.232, 1.286, 0.289], [1.767, 7.198, 2.193]], "N": [[1.039, 9.135, 3.082], [7.322, 2.62, 7.005], [1.362, 9.07, 6.365], [1.922, 4.47, 9.208], [9.502, 7.516, 6.061], [0.426, 6.307, 3.404], [1.722, 1.501, 8.372], [8.357, 9.81, 1.105], [0.183, 3.852, 1.819], [10.59, 7.174, 8.645], [6.306, 6.608, 1.234], [9.602, 2.367, 9.713], [4.308, 0.432, 9.986], [9.317, 4.635, 7.46]], "O": [[0.519, 6.054, 0.338], [4.184, 10.298, 7.385], [4.456, 2.139, 4.958], [9.172, 2.949, 4.985], [7.722, 2.238, 2.016], [5.083, 1.755, 1.874], [7.378, 10.581, 9.35], [3.937, 6.155, 9.84], [6.951, 4.9, 5.506], [5.834, 7.872, 8.166], [8.63, 4.559, 3.065], [3.56, 10.517, 2.103], [1.237, 6.124, 6.266], [8.943, 10.279, 6.755], [3.83, 7.766, 2.108], [2.748, 5.362, 1.456], [6.404, 8.002, 5.537], [4.854, 6.071, 4.097], [5.933, 9.256, 3.057], [8.03, 7.67, 9.748], [6.917, 2.733, 10.327], [6.74, 0.743, 4.716], [5.308, 8.644, 10.487], [7.569, 6.807, 3.671], [9.151, 6.992, 1.408], [9.553, 0.834, 3.964], [2.692, 2.892, 0.844], [2.209, 3.525, 6.151], [6.503, 5.278, 8.397], [3.766, 9.955, 4.509], [1.775, 8.119, 0.384], [4.446, 4.912, 6.504], [5.995, 4.187, 2.789], [8.735, 8.932, 3.709], [8.959, 4.999, 10.172], [3.953, 7.479, 6.278], [2.877, 8.495, 8.824], [1.918, 1.406, 3.797], [2.625, 7.262, 4.209], [1.967, 0.249, 0.387], [4.963, 4.222, 0.519], [10.082, 1.176, 1.398], [4.107, 2.583, 7.922], [2.726, 4.069, 3.752], [10.052, 9.878, 9.35]]}}, "structure_relaxed_by_dft": {"cubic_cell_side_angstrom": 10.624, "positions_angstrom": {"Al": [[3.545, 1.299, 0.879], [9.837, 5.575, 2.311], [1.953, 3.865, 2.173], [7.079, 5.153, 3.74], [8.467, 9.334, 9.988], [8.104, 7.903, 4.979], [8.381, 3.988, 6.122], [10.254, 6.129, 7.142], [2.338, 10.37, 3.462], [2.251, 3.199, 7.877], [9.511, 6.723, 10.237], [6.137, 3.092, 1.351], [3.452, 0.961, 8.433], [2.716, 2.581, 4.739], [3.351, 4.465, 10.462], [3.05, 8.878, 7.065]], "Hf": [[5.381, 3.098, 6.452], [3.444, 9.237, 0.426], [8.0, 3.752, 8.815], [4.629, 8.1, 4.183], [5.772, 6.485, 6.718], [9.911, 10.098, 2.561], [0.605, 7.798, 4.798], [4.758, 5.69, 2.043], [0.125, 4.071, 10.351], [2.849, 5.52, 5.329], [5.581, 9.824, 8.896], [0.537, 0.872, 9.871], [9.452, 2.664, 2.935], [7.484, 8.086, 2.041], [8.368, 1.136, 5.673], [5.215, 0.529, 3.525], [1.846, 6.806, 9.43], [10.316, 8.981, 7.446], [5.938, 6.689, 9.872], [8.232, 1.291, 0.287], [1.749, 7.168, 2.178]], "N": [[1.059, 9.122, 3.072], [7.328, 2.626, 7.005], [1.362, 9.07, 6.36], [1.933, 4.487, 9.196], [9.509, 7.515, 6.081], [0.413, 6.291, 3.415], [1.711, 1.508, 8.395], [8.368, 9.813, 1.113], [0.16, 3.867, 1.81], [10.582, 7.178, 8.662], [6.313, 6.608, 1.238], [9.612, 2.391, 9.738], [4.299, 0.422, 9.983], [9.328, 4.636, 7.474]], "O": [[0.534, 6.07, 0.34], [4.173, 10.301, 7.38], [4.443, 2.132, 4.94], [9.181, 2.961, 4.985], [7.712, 2.227, 2.021], [5.069, 1.752, 1.874], [7.366, 10.589, 9.365], [3.945, 6.166, 9.9], [6.951, 4.896, 5.518], [5.817, 7.883, 8.154], [8.598, 4.553, 3.055], [3.578, 10.509, 2.114], [1.248, 6.129, 6.302], [8.94, 10.268, 6.753], [3.829, 7.757, 2.111], [2.733, 5.339, 1.458], [6.412, 7.998, 5.533], [4.895, 6.072, 4.084], [5.951, 9.258, 3.068], [8.025, 7.68, 9.752], [6.919, 2.74, 10.335], [6.737, 0.765, 4.732], [5.33, 8.66, 10.494], [7.58, 6.814, 3.671], [9.158, 7.0, 1.406], [9.537, 0.832, 3.952], [2.666, 2.877, 0.83], [2.202, 3.519, 6.141], [6.499, 5.29, 8.398], [3.767, 9.948, 4.507], [1.797, 8.122, 0.378], [4.444, 4.908, 6.489], [5.989, 4.183, 2.788], [8.818, 8.901, 3.722], [8.955, 5.018, 10.172], [3.95, 7.469, 6.252], [2.901, 8.473, 8.807], [1.914, 1.415, 3.767], [2.61, 7.227, 4.187], [1.976, 0.228, 0.406], [4.951, 4.2, 0.528], [10.091, 1.182, 1.39], [4.102, 2.575, 7.897], [2.724, 4.074, 3.746], [10.051, 9.897, 9.364]]}}, "run_times": ["melt and quench on the learned potential PET-MAD-S 1.6 (with VASP's single points, to correct its pressure), 6 runs (96 to 104 atoms): 4,030 to 7,726 s each on 4 vCPUs (AMD EPYC, Intel Xeon).", "r²SCAN+rVV10 relaxation in VASP, 6 runs (96 to 104 atoms): 230 to 522 s each on 16 vCPUs (AMD EPYC, Intel Xeon).", "r²SCAN response to a field in VASP, 4 runs (96 to 104 atoms): 817 to 2,338 s each on 16 vCPUs (AMD EPYC, Intel Xeon).", "r²SCAN+rVV10 force constants in VASP, 4 runs (96 to 104 atoms): 442 to 661 s each on 16 vCPUs (AMD EPYC, Intel Xeon).", "r²SCAN+rVV10 elastic constants in VASP, 6 runs (96 to 104 atoms): 572 to 2,101 s each on 16 vCPUs (AMD EPYC, Intel Xeon).", "HSE06 levels in VASP, 4 runs (96 to 104 atoms): 149 to 360 s each on 16 vCPUs (AMD EPYC).", "r²SCAN optical spectrum in VASP, 4 runs (96 to 104 atoms): 556 to 817 s each on 16 vCPUs (AMD EPYC, Intel Xeon)."]}